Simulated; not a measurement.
{"series": "AlN with 12 X on cation sites and 12 Hf on cation sites, in a cell of 48 formula units, stress-free", "what_changes": "the element X", "about": "These values are gathered from the members' own records, and the series may have further members that aren't given here. A pair of members is compared in the methods that have both. The methods disagree on it if two put it in opposite orders, each by more than any stated margin, and it's otherwise too close to tell if one is within that margin. Signs are counted likewise. A percentage is null where the mean size is within the margin. Agreement between methods doesn't show that they're right.", "quantities": [{"quantity": "the rock salt phase's energy over the wurtzite phase's, in meV per formula unit", "methods_and_checks": ["DFT, from structures that the learned potential PET-MAD proposed. Each semilocal functional has its own relaxations, and any other method is a single point on those of r²SCAN+rVV10. Rock salt's cations are always quasi-random. The nearest checks against measurements follow, for r²SCAN+rVV10. The dopant's share past which rock salt is lower than wurtzite, against where it first appears in films: 33% off on 4 values (mark 25%). This missed our marks. It's 49% against 35 to 40% in AlScN, 37% against 58% in ZnMgO, and 19% against 30% in AlCrN."], "members": [{"member": "Mg", "r²SCAN+rVV10": 12.1, "r²SCAN": 58.0, "PBEsol": -43.3, "LDA": -62.8, "HSE06": 25.7}, {"member": "Ca", "r²SCAN+rVV10": 72.1, "r²SCAN": 115.2, "PBEsol": 22.3, "LDA": -0.3, "HSE06": 93.8}, {"member": "Zn", "r²SCAN+rVV10": 185.6, "r²SCAN": 233.8, "PBEsol": 133.4, "LDA": 125.8, "HSE06": 198.2}, {"member": "Be", "note": "The wurtzite phase isn't kept in PBEsol and LDA.", "r²SCAN+rVV10": 193.7, "r²SCAN": 224.9, "HSE06": 192.9}, {"member": "Sr", "note": "No value, as the rock salt phase distorted past our own limit of 0.40 Å rms."}], "agreement": {"margin": 2.0, "all methods": {"on_each_member's_sign": {"agree": 2, "disagree": 1, "too_close_to_tell": 1}, "on_each_pair's_order": {"agree": 5, "disagree": 1}}, "r²SCAN against r²SCAN+rVV10": {"on_each_member's_sign": {"agree": 4, "disagree": 0}, "on_each_pair's_order": {"agree": 5, "disagree": 1}, "mean_difference": 42.1, "mean_absolute_difference_as_percent_of_the_mean_size": 36.3, "mean_absolute_difference_in_changes_between_members_as_percent_of_their_mean_size": 8.2}, "HSE06 against r²SCAN+rVV10": {"on_each_member's_sign": {"agree": 4, "disagree": 0}, "on_each_pair's_order": {"agree": 5, "disagree": 1}, "mean_difference": 11.8, "mean_absolute_difference_as_percent_of_the_mean_size": 10.5, "mean_absolute_difference_in_changes_between_members_as_percent_of_their_mean_size": 10.4}, "PBEsol against r²SCAN+rVV10": {"on_each_member's_sign": {"agree": 2, "disagree": 1}, "on_each_pair's_order": {"agree": 3, "disagree": 0}, "mean_difference": -52.5, "mean_absolute_difference_as_percent_of_the_mean_size": 58.3, "mean_absolute_difference_in_changes_between_members_as_percent_of_their_mean_size": 3.2}, "LDA against r²SCAN+rVV10": {"on_each_member's_sign": {"agree": 1, "disagree": 1, "too_close_to_tell": 1}, "on_each_pair's_order": {"agree": 3, "disagree": 0}, "mean_difference": -69.0, "mean_absolute_difference_as_percent_of_the_mean_size": 76.8, "mean_absolute_difference_in_changes_between_members_as_percent_of_their_mean_size": 8.7}}}, {"quantity": "the wurtzite phase's gap, in eV", "methods_and_checks": ["DFT, from structures that the learned potential PET-MAD proposed. Each semilocal functional has its own relaxations, and any other method is a single point on those of r²SCAN+rVV10. The gap counts a defect's level. The nearest checks against measurements follow. The HSE06 gap, against AlScN, AlBN, AlYN and ZnMgO films: 12% off on 13 values (mark 10%); the changes are 39% off; 7 of 8 go the right way. This missed our marks."], "members": [{"member": "Mg", "r²SCAN+rVV10": 2.34, "r²SCAN": 2.36, "PBEsol": 1.94, "LDA": 1.88, "HSE06": 3.08}, {"member": "Ca", "r²SCAN+rVV10": 1.97, "r²SCAN": 2.03, "PBEsol": 1.63, "LDA": 1.53, "HSE06": 2.7}, {"member": "Zn", "r²SCAN+rVV10": 2.14, "r²SCAN": 2.17, "PBEsol": 1.79, "LDA": 1.75, "HSE06": 2.93}, {"member": "Be", "note": "The wurtzite phase isn't kept in PBEsol and LDA.", "r²SCAN+rVV10": 2.71, "r²SCAN": 2.79, "HSE06": 3.48}, {"member": "Sr", "r²SCAN+rVV10": 1.77, "r²SCAN": 1.81, "PBEsol": 1.44, "LDA": 1.4, "HSE06": 2.47}], "agreement": {"margin": 0.03, "all methods": {"on_each_member's_sign": {"agree": 5, "disagree": 0}, "on_each_pair's_order": {"agree": 10, "disagree": 0}}, "r²SCAN against r²SCAN+rVV10": {"on_each_member's_sign": {"agree": 5, "disagree": 0}, "on_each_pair's_order": {"agree": 10, "disagree": 0}, "mean_difference": 0.046, "mean_absolute_difference_as_percent_of_the_mean_size": 2.1, "mean_absolute_difference_in_changes_between_members_as_percent_of_their_mean_size": 6.7}, "HSE06 against r²SCAN+rVV10": {"on_each_member's_sign": {"agree": 5, "disagree": 0}, "on_each_pair's_order": {"agree": 10, "disagree": 0}, "mean_difference": 0.746, "mean_absolute_difference_as_percent_of_the_mean_size": 34.1, "mean_absolute_difference_in_changes_between_members_as_percent_of_their_mean_size": 9.8}, "PBEsol against r²SCAN+rVV10": {"on_each_member's_sign": {"agree": 4, "disagree": 0}, "on_each_pair's_order": {"agree": 6, "disagree": 0}, "mean_difference": -0.355, "mean_absolute_difference_as_percent_of_the_mean_size": 17.3, "mean_absolute_difference_in_changes_between_members_as_percent_of_their_mean_size": 11.7}, "LDA against r²SCAN+rVV10": {"on_each_member's_sign": {"agree": 4, "disagree": 0}, "on_each_pair's_order": {"agree": 6, "disagree": 0}, "mean_difference": -0.415, "mean_absolute_difference_as_percent_of_the_mean_size": 20.2, "mean_absolute_difference_in_changes_between_members_as_percent_of_their_mean_size": 17.0}}}, {"quantity": "the barrier to uniform reversal by the layered hexagonal structure, in meV per formula unit", "methods_and_checks": ["DFT, from structures that the learned potential PET-MAD proposed. Each semilocal functional has its own relaxations, and any other method is a single point on those of r²SCAN+rVV10. A barrier is its top over the starting state, so it leaves out the larger climb from any lower structure on the way. Barriers have no measured values. The nearest checks against measurements follow, for r²SCAN+rVV10. The steepest slope of a uniform reversal's energy against its polarisation, in stress-free cells, against alloy films' coercive fields: 4.0 times as large on 9 values (mark 50%). This missed our marks. In clamped AlScN it's 6 times. Films switch by nuclei and moving walls. That slope's relative changes, against those of coercive fields: the changes are 39% off; 12 of 14 go the right way. This met our marks."], "members": [{"member": "Mg", "r²SCAN+rVV10": 37.3, "r²SCAN": 45.6, "PBEsol": 19.6, "LDA": 14.6, "HSE06": 38.0}, {"member": "Ca", "r²SCAN+rVV10": 103.3, "r²SCAN": 114.6, "PBEsol": 70.9, "LDA": 61.7, "HSE06": 104.9}, {"member": "Zn", "r²SCAN+rVV10": 115.6, "r²SCAN": 125.2, "PBEsol": 90.1, "LDA": 89.0, "HSE06": 113.5}, {"member": "Be", "note": "The wurtzite phase isn't kept in PBEsol and LDA.", "r²SCAN+rVV10": 142.5, "r²SCAN": 148.9, "HSE06": 142.4}, {"member": "Sr", "note": "Its own record lists a doubt. In r²SCAN, the reversed state of the route by the layered hexagonal structure had 1 of its 24 columns turn back.", "r²SCAN+rVV10": 186.7, "PBEsol": 150.8, "LDA": 147.6, "HSE06": 178.6}], "agreement": {"margin": 2.0, "all methods": {"on_each_member's_sign": {"agree": 5, "disagree": 0}, "on_each_pair's_order": {"agree": 10, "disagree": 0}}, "HSE06 against r²SCAN+rVV10": {"on_each_member's_sign": {"agree": 5, "disagree": 0}, "on_each_pair's_order": {"agree": 10, "disagree": 0}, "mean_difference": -1.6, "mean_absolute_difference_as_percent_of_the_mean_size": 2.2, "mean_absolute_difference_in_changes_between_members_as_percent_of_their_mean_size": 6.6}, "r²SCAN against r²SCAN+rVV10": {"on_each_member's_sign": {"agree": 4, "disagree": 0}, "on_each_pair's_order": {"agree": 6, "disagree": 0}, "mean_difference": 8.9, "mean_absolute_difference_as_percent_of_the_mean_size": 8.9, "mean_absolute_difference_in_changes_between_members_as_percent_of_their_mean_size": 4.9}, "PBEsol against r²SCAN+rVV10": {"on_each_member's_sign": {"agree": 4, "disagree": 0}, "on_each_pair's_order": {"agree": 6, "disagree": 0}, "mean_difference": -27.9, "mean_absolute_difference_as_percent_of_the_mean_size": 25.2, "mean_absolute_difference_in_changes_between_members_as_percent_of_their_mean_size": 13.4}, "LDA against r²SCAN+rVV10": {"on_each_member's_sign": {"agree": 4, "disagree": 0}, "on_each_pair's_order": {"agree": 6, "disagree": 0}, "mean_difference": -32.5, "mean_absolute_difference_as_percent_of_the_mean_size": 29.4, "mean_absolute_difference_in_changes_between_members_as_percent_of_their_mean_size": 15.0}}}, {"quantity": "the barrier on the lowest free path found, in meV per formula unit", "methods_and_checks": ["DFT, from structures that the learned potential PET-MAD proposed. Each semilocal functional has its own relaxations, and any other method is a single point on those of r²SCAN+rVV10. A barrier is its top over the starting state, so it leaves out the larger climb from any lower structure on the way. On a free path the rows of atoms needn't reverse in step, so its barrier depends on the cell's size. The main method is r²SCAN+rVV10. The other methods have only the saddle that is highest in the main one. Barriers have no measured values. The nearest checks against measurements follow, for r²SCAN+rVV10. The steepest slope of a uniform reversal's energy against its polarisation, in stress-free cells, against alloy films' coercive fields: 4.0 times as large on 9 values (mark 50%). This missed our marks. In clamped AlScN it's 6 times. Films switch by nuclei and moving walls. That slope's relative changes, against those of coercive fields: the changes are 39% off; 12 of 14 go the right way. This met our marks."], "members": [{"member": "Mg", "note": "Its own record lists a doubt. In PBEsol and LDA no saddle was found near the free path's top, so it has no value there.", "r²SCAN+rVV10": 28.8, "r²SCAN": 38.9, "HSE06": 28.7}, {"member": "Ca", "r²SCAN+rVV10": 35.6, "r²SCAN": 35.3, "PBEsol": 33.2, "LDA": 31.9, "HSE06": 32.3}, {"member": "Zn", "note": "Its own record lists a doubt. In r²SCAN no saddle was found near the free path's top, so it has no value there.", "r²SCAN+rVV10": 65.0, "PBEsol": 60.4, "LDA": 63.7, "HSE06": 59.3}, {"member": "Be", "note": "The wurtzite phase isn't kept in PBEsol and LDA.", "r²SCAN+rVV10": 51.6, "r²SCAN": 49.8, "HSE06": 48.1}, {"member": "Sr", "note": "Its own record lists a doubt. In PBEsol and LDA no saddle was found near the free path's top, so it has no value there. In PET-MAD the free path passes through a structure 19 meV per formula unit below both polar states. The barrier that is given counts from the start, and the climb out of that structure is larger.", "r²SCAN+rVV10": 18.5, "r²SCAN": 15.3, "HSE06": 13.7}], "agreement": {"margin": 2.0, "all methods": {"on_each_member's_sign": {"agree": 5, "disagree": 0}, "on_each_pair's_order": {"agree": 9, "disagree": 1}}, "HSE06 against r²SCAN+rVV10": {"on_each_member's_sign": {"agree": 5, "disagree": 0}, "on_each_pair's_order": {"agree": 10, "disagree": 0}, "mean_difference": -3.48, "mean_absolute_difference_as_percent_of_the_mean_size": 8.7, "mean_absolute_difference_in_changes_between_members_as_percent_of_their_mean_size": 11.0}, "r²SCAN against r²SCAN+rVV10": {"on_each_member's_sign": {"agree": 4, "disagree": 0}, "on_each_pair's_order": {"agree": 5, "disagree": 1}, "mean_difference": 1.2, "mean_absolute_difference_as_percent_of_the_mean_size": 11.4, "mean_absolute_difference_in_changes_between_members_as_percent_of_their_mean_size": 39.0}, "PBEsol against r²SCAN+rVV10": {"on_each_member's_sign": {"agree": 2, "disagree": 0}, "on_each_pair's_order": {"agree": 1, "disagree": 0}, "mean_difference": -3.5, "mean_absolute_difference_as_percent_of_the_mean_size": 7.0, "mean_absolute_difference_in_changes_between_members_as_percent_of_their_mean_size": 7.5}, "LDA against r²SCAN+rVV10": {"on_each_member's_sign": {"agree": 2, "disagree": 0}, "on_each_pair's_order": {"agree": 1, "disagree": 0}, "mean_difference": -2.5, "mean_absolute_difference_as_percent_of_the_mean_size": 5.0, "mean_absolute_difference_in_changes_between_members_as_percent_of_their_mean_size": 8.2}}}, {"quantity": "the polarisation that reverses by the layered hexagonal structure, in μC/cm²", "methods_and_checks": ["DFT, from structures that the learned potential PET-MAD proposed. Each semilocal functional has its own relaxations, and any other method is a single point on those of r²SCAN+rVV10. The nearest checks against measurements follow, for r²SCAN+rVV10. The polarisation, against the remanent one of AlScN, AlBN, AlYN, AlGdN, GaScN and ZnMgO films: 7% off on 15 values (mark 10%); the changes are 37% off; 6 of 6 go the right way. This met our marks."], "members": [{"member": "Mg", "r²SCAN+rVV10": 101.1, "r²SCAN": 102.6, "PBEsol": 98.0, "LDA": 96.8}, {"member": "Ca", "r²SCAN+rVV10": 94.7, "r²SCAN": 95.9, "PBEsol": 93.2, "LDA": 92.1}, {"member": "Zn", "r²SCAN+rVV10": 110.7, "r²SCAN": 111.3, "PBEsol": 109.4, "LDA": 110.2}, {"member": "Be", "note": "The wurtzite phase isn't kept in PBEsol and LDA.", "r²SCAN+rVV10": 105.5, "r²SCAN": 106.0}, {"member": "Sr", "note": "Its own record lists a doubt. In r²SCAN, the reversed state of the route by the layered hexagonal structure had 1 of its 24 columns turn back.", "r²SCAN+rVV10": 97.4, "PBEsol": 97.1, "LDA": 98.3}], "agreement": {"margin": 0.3, "all methods": {"on_each_member's_sign": {"agree": 5, "disagree": 0}, "on_each_pair's_order": {"agree": 8, "disagree": 1}}, "r²SCAN against r²SCAN+rVV10": {"on_each_member's_sign": {"agree": 4, "disagree": 0}, "on_each_pair's_order": {"agree": 6, "disagree": 0}, "mean_difference": 0.95, "mean_absolute_difference_as_percent_of_the_mean_size": 0.9, "mean_absolute_difference_in_changes_between_members_as_percent_of_their_mean_size": 6.9}, "PBEsol against r²SCAN+rVV10": {"on_each_member's_sign": {"agree": 4, "disagree": 0}, "on_each_pair's_order": {"agree": 6, "disagree": 0}, "mean_difference": -1.55, "mean_absolute_difference_as_percent_of_the_mean_size": 1.5, "mean_absolute_difference_in_changes_between_members_as_percent_of_their_mean_size": 16.6}, "LDA against r²SCAN+rVV10": {"on_each_member's_sign": {"agree": 4, "disagree": 0}, "on_each_pair's_order": {"agree": 5, "disagree": 1}, "mean_difference": -1.63, "mean_absolute_difference_as_percent_of_the_mean_size": 2.1, "mean_absolute_difference_in_changes_between_members_as_percent_of_their_mean_size": 34.2}}}]}